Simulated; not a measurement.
{"formula": "RbLaS2", "space_group": "R-3m", "property": "spin–orbit splittings at the band edges", "method": {"name": "r²SCAN with spin–orbit coupling", "program": "dft", "known_error": "In our tests on 11 semiconductors with no atom heavier than tellurium, r²SCAN's split-off energies were typically 5% under the measured ones (in Carrier and Wei, arXiv:cond-mat/0403409), while its gaps are usually too narrow, and its spin splittings have had only one test against measurement (Sakano et al., arXiv:1205.3005)."}, "notes": ["The bands, and so the gap, were made self-consistent with spin–orbit coupling, with no atom moved.", "The crystal has an inversion, which with time reversal keeps every level twofold, so no band's spins are split.", "Coordinates of k are in the reciprocal axes of the conventional cell.", "The remaining notes are on the crystal's structure and ground state.", "The gap in r²SCAN+rVV10 is typically 20 to 30% too narrow, by our tests."], "values": {"r²SCAN_gap_without_the_coupling_eV": 2.97, "r²SCAN_gap_with_the_coupling_eV": 2.93, "valence_top_at": "Γ", "conduction_bottom_at": "zone-boundary point k = (0, 0.5, 1)", "valence_split_off_energy_eV": 0.12, "valence_spin_splitting_meV": 0, "valence_spin_splitting_coefficient_α_eV_Å": 0, "conduction_spin_splitting_meV": 0, "conduction_spin_splitting_coefficient_α_eV_Å": 0}, "measured": ["Measured on RbLaS2 (R-3m): band gap 3.84 eV (doped, band edge in photoluminescence excitation).", "Measured on RbLaS2 (R-3m): optical gap 3.84 eV (at room temperature, from photoluminescence excitation spectra, on an Eu-doped single crystal)."], "structure": {"cell": {"a": 4.296, "c": 22.793}, "sites": [["Rb", "3a", 0, 0, 0], ["La", "3b", 0, 0, 0.5], ["S", "6c", 0, 0, 0.2337]], "relaxed_in": "r²SCAN+rVV10", "starting_structure": "a measured one from the Crystallography Open Database"}, "ground_state": {"method": "r²SCAN+rVV10", "program": "dft", "energy_above_hull_meV_per_atom": 0, "magnetic_order": "none"}, "notes_on_the_results": {"notes": ["Without the coupling, the valence edge at Γ has three levels within 174 meV. With it, the second pair of levels there lies 72 meV lower than the first, and the third 231 meV lower. That fits one threefold level which the crystal field has split, with a split-off energy of 115 meV, though the levels' orbitals weren't examined.", "Without the coupling, the conduction edge isn't a threefold level that lies clear of the other bands, so it gets no split-off energy."]}, "run_times": {"this_property": ["r²SCAN single point, 2 runs (4 atoms): 2 s (81 k-points) and 5 s (392 k-points) on 4 vCPUs.", "r²SCAN single point with band energies, 2 runs (4 atoms, 81 k-points): 3 s (bands at 68 k-points) and 3 s (bands at 8 k-points) on 4 vCPUs.", "r²SCAN+SOC single point with band energies (4 atoms, 81 k-points, with a search for the band edges): 22 s on 16 vCPUs (AMD EPYC).", "Together these used 6.7 vCPU-minutes."]}}